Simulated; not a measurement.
{"formula": "CaO3", "space_group": "Aea2", "property": "infrared spectrum", "method": {"name": "r²SCAN, from the harmonic vibrations at Γ and the Born charges", "program": "dft", "known_error": "In our tests of r²SCAN on 200 measured infrared and Raman lines of 41 crystals, half of the frequencies were within 1.6% and nine in ten within 7%, soft ones worst, but no intensity was compared with a measurement."}, "notes": ["By symmetry, the optical modes are 5A2, seen in Raman spectra alone; and 4A1 + 6B1 + 6B2, seen in both Raman and infrared spectra.", "Only a few kinds of bond are examined in naming a mode's motion, so it may also stretch others.", "The lines are at their harmonic, transverse frequencies. Stability away from Γ wasn't calculated. Intensities are areas, averaged over directions and for a mole of the formula as it's written. A relative one has the largest as 100, and is null where symmetry forbids the line. Brackets give the direction of the field that is absorbed. Only the main shares of the kinetic energy are given.", "The remaining notes are on the crystal's structure and ground state.", "The gap in r²SCAN is typically 20 to 30% too narrow, by our tests."], "caution": "Some of these results are doubtful; see the notes after them.", "values": {"infrared_active_lines": 16, "strongest_line_cm-1": 256, "its_intensity_km_per_mol": 228, "total_intensity_km_per_mol": 954, "highest_polar_longitudinal_frequency_cm-1": 928, "lines": [{"frequency_cm-1": 92, "symmetry": "B1 (∥ a)", "relative_intensity": 22, "raman_active": true, "kinetic_energy": "O 57%, Ca 43%"}, {"frequency_cm-1": 148, "symmetry": "B2 (∥ b)", "relative_intensity": 3, "raman_active": true, "kinetic_energy": "O 95%", "motion": "turns O₃ groups"}, {"frequency_cm-1": 162, "symmetry": "A2", "relative_intensity": null, "raman_active": true, "kinetic_energy": "Ca 59%, O 41%"}, {"frequency_cm-1": 167, "symmetry": "B1 (∥ a)", "relative_intensity": 0, "raman_active": true, "kinetic_energy": "O 81%, Ca 19%", "motion": "turns O₃ groups"}, {"frequency_cm-1": 175, "symmetry": "B2 (∥ b)", "relative_intensity": 31, "raman_active": true, "kinetic_energy": "O 72%, Ca 28%"}, {"frequency_cm-1": 180, "symmetry": "B1 (∥ a)", "relative_intensity": 15, "raman_active": true, "kinetic_energy": "O 65%, Ca 35%"}, {"frequency_cm-1": 237, "symmetry": "B2 (∥ b)", "relative_intensity": 0, "raman_active": true, "kinetic_energy": "Ca 80%, O 20%"}, {"frequency_cm-1": 256, "symmetry": "A1 (∥ c)", "relative_intensity": 100, "raman_active": true, "kinetic_energy": "Ca 53%, O 47%"}, {"frequency_cm-1": 259, "symmetry": "A2", "relative_intensity": null, "raman_active": true, "kinetic_energy": "O 68%, Ca 32%", "motion": "shifts O₃ groups"}, {"frequency_cm-1": 291, "symmetry": "B2 (∥ b)", "relative_intensity": 6, "raman_active": true, "kinetic_energy": "O 85%, Ca 15%", "motion": "turns O₃ groups"}, {"frequency_cm-1": 315, "symmetry": "B1 (∥ a)", "relative_intensity": 6, "raman_active": true, "kinetic_energy": "O 66%, Ca 34%"}, {"frequency_cm-1": 320, "symmetry": "A1 (∥ c)", "relative_intensity": 0, "raman_active": true, "kinetic_energy": "O 100%", "motion": "turns O₃ groups"}, {"frequency_cm-1": 359, "symmetry": "A2", "relative_intensity": null, "raman_active": true, "kinetic_energy": "O 92%", "motion": "turns O₃ groups"}, {"frequency_cm-1": 364, "symmetry": "B2 (∥ b)", "relative_intensity": 83, "raman_active": true, "kinetic_energy": "O 75%, Ca 25%"}, {"frequency_cm-1": 364, "symmetry": "B1 (∥ a)", "relative_intensity": 84, "raman_active": true, "kinetic_energy": "O 77%, Ca 23%"}, {"frequency_cm-1": 557, "symmetry": "A2", "relative_intensity": null, "raman_active": true, "kinetic_energy": "O 100%", "motion": "bends O₃ groups"}, {"frequency_cm-1": 574, "symmetry": "A1 (∥ c)", "relative_intensity": 15, "raman_active": true, "kinetic_energy": "O 99%", "motion": "bends O₃ groups"}, {"frequency_cm-1": 769, "symmetry": "B2 (∥ b)", "relative_intensity": 32, "raman_active": true, "kinetic_energy": "O 100%", "motion": "stretches O–O antisymmetrically"}, {"frequency_cm-1": 772, "symmetry": "B1 (∥ a)", "relative_intensity": 20, "raman_active": true, "kinetic_energy": "O 100%", "motion": "stretches O–O antisymmetrically"}, {"frequency_cm-1": 916, "symmetry": "A2", "relative_intensity": null, "raman_active": true, "kinetic_energy": "O 100%", "motion": "stretches O–O symmetrically"}, {"frequency_cm-1": 928, "symmetry": "A1 (∥ c)", "relative_intensity": 0, "raman_active": true, "kinetic_energy": "O 100%", "motion": "stretches O–O symmetrically"}]}, "structure": {"cell": {"a": 5.656, "b": 6.08, "c": 5.607}, "sites": [["Ca", "4a", 0, 0, 0], ["O", "4a", 0, 0, 0.468], ["O", "8b", 0.1319, 0.1465, 0.6217]], "relaxed_in": "r²SCAN", "starting_structure": "a calculated one from the Open Quantum Materials Database"}, "ground_state": {"method": "r²SCAN", "program": "dft", "energy_above_hull_meV_per_atom": 89, "magnetic_order": "none"}, "notes_on_the_results": {"notes": ["The second strongest line, at 364 cm⁻¹, is 84% as strong as the strongest, so a small error could make them change places.", "The Born charges, as means over directions and each element's atoms, are 2.39 for Ca and −0.80 for O. A line's dipole needn't follow from the mean Born charges, since their principal values run from −1.30 to 0.54 for O."]}, "run_times": {"this_property": ["r²SCAN DFPT Γ-point phonons, permittivity and Born charges with their ground state (8 atoms, 96 k-points, further k-points of its own for the field's response): 15 s on 16 vCPUs (AMD EPYC)."]}}